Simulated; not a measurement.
{"formula": "AgTaS3", "space_group": "Cmcm", "property": "electric field gradients and quadrupole couplings", "method": {"name": "r²SCAN", "program": "dft", "known_error": "In our tests on 74 crystals, 83 quadrupole couplings of various elements lay typically 10% from the measured ones, and within 25% four times in five, though small ones can be far off."}, "notes": ["The gradients are for atoms at rest. Vzz is the tensor's principal value of largest size. A coupling is the size of eQVzz/h, for the isotope's tabulated quadrupole moment Q (Stone, IAEA, INDC(NDS)-0833, 2021). A site's number counts its element's sites in the structure's order.", "Spin–orbit coupling is left out, which can move the gradients at and beside Ta. In our tests it moved some heavy elements' by next to nothing, and Bi's in Bi₂Se₃ by over half.", "The remaining notes are on the crystal's structure and ground state.", "A real form can lie above another if it is made at high pressure or temperature. DFT can also misrank two forms, as r²SCAN puts rutile above anatase, and hcp Co above bcc.", "r²SCAN puts Cu's and Ag's filled d levels too high, so such a compound's gap is typically 0.6 to 1.1 eV too narrow, and can close."], "caution": "Some of these results are doubtful; see the notes after them.", "structure": {"cell": {"a": 3.387, "b": 14.137, "c": 7.781}, "sites": [["Ag", "4a", 0, 0, 0], ["Ta", "4c", 0, 0.2627, 0.25], ["S", "4c", 0, 0.8962, 0.25], ["S", "8f", 0, 0.3266, 0.5707]], "relaxed_in": "r²SCAN", "starting_structure": "a calculated one from the Materials Project"}, "values": {"sites": {"Ag": {"Vzz_1e21_V_per_m2": -15.9, "asymmetry": 0.22}, "Ta": {"Vzz_1e21_V_per_m2": 8.39, "asymmetry": 0.57, "isotope": "181Ta", "quadrupole_coupling_size_MHz": 643, "highest_NQR_line_MHz": 133}, "S1": {"Vzz_1e21_V_per_m2": 4.53, "asymmetry": 0.66, "Vzz_axis": "along b", "isotope": "33S", "quadrupole_coupling_size_MHz": 7.6, "highest_NQR_line_MHz": 4.07}, "S2": {"Vzz_1e21_V_per_m2": 2.42, "asymmetry": 0.25, "Vzz_axis": "at 43° to its shortest bond (to Ta)", "isotope": "33S", "quadrupole_coupling_size_MHz": 4.06, "highest_NQR_line_MHz": 2.05}}}, "ground_state": {"method": "r²SCAN", "program": "dft", "energy_above_hull_meV_per_atom": 11, "magnetic_order": "none"}, "notes_on_the_results": {"notes": ["By Löwdin's projections, S1's p orbital along the axis of Vzz holds 1.52 electrons, and the two across it 1.58 each on average; S2's p orbital along the axis of Vzz holds 1.45 electrons, and the two across it 1.53 each on average. These counts move charge from anions to cations, so they compare only between sites with like neighbours, and to about 0.03 electron. In our tests an imbalance of under 0.2 electron followed the gradient poorly.", "At Ag and Ta, a coarser mesh of k-points may change the gradient by up to a quarter, or by 0.04 × 10²¹ V/m² where it is small.", "The remaining notes are on the crystal's structure and ground state.", "The crystal's relaxation began in space group Cmc2_1 with 10 atoms in the primitive cell, and ended within 0.03 Å of the higher symmetry of space group Cmcm.", "The crystal lies 11 meV per atom above another structure of this formula, one from our own calculations in space group P-1."]}, "run_times": {"this_property": ["r²SCAN single point with electric field gradients, 2 runs (10 atoms): 16 s (1,120 k-points) and 26 s (2,160 k-points) on 16 vCPUs (AMD EPYC).", "r²SCAN single point (10 atoms, 540 k-points): 39 s on 4 vCPUs (AMD EPYC).", "Together these used 14 vCPU-minutes."]}}